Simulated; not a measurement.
{"formula": "La2HfSe5", "space_group": "Pnma", "property": "lattice thermal conductivity", "of": {"temperature_K": 300}, "method": {"name": "the phonons' Boltzmann equation with three-phonon, four-phonon and isotope scattering, and wave-like tunnelling between branches, on forces from r²SCAN", "program": "The DFT code, phono3py 4.13 and FourPhonon 1.3, with our own scripts for the force constants", "known_error": "In our test of r²SCAN near 300 K on 44 crystals that are bonded in three dimensions, it lay typically 13% above single crystals' measured values and 50% above polycrystals', and one in ten was off by a factor of 2."}, "notes": ["The crystal is taken as perfectly ordered, and any mixing of its elements on one kind of site, as in a solid solution, would usually lower the conductivity, and greatly if their masses differ widely.", "The conductivity is a mean over directions, for the perfect lattice as it is at 0 K, whether or not that survives to this temperature.", "The force constants were fitted to the forces in 46 randomly displaced supercells, with Born charges found by perturbation theory with r²SCAN.", "The strongest bonds set the cubic forces' share, which says little of a loosely held atom.", "The carriers' medians are weighted by the heat that each mode carries, and that of the free path needn't be the product of the other two. These medians follow whichever modes still carry the heat, so more scattering can raise them.", "Branches are counted from the lowest at each wavevector.", "The phonons' mesh has 175 wavevectors, and a listed mode's share of the heat is that of all its equivalent wavevectors together. The modes nearest Γ also stand for the longer waves that the mesh misses, so their shares, and those of the lowest frequencies, depend on the mesh.", "Tunnelling between branches is in the conductivity, and is left out of the shares of the heat and of the medians.", "An element's sites are numbered in the order in which the structure lists them.", "Wavevectors q are in the reciprocal axes of the conventional cell.", "The values leave out spin–orbit coupling.", "The remaining notes are on the crystal's structure and ground state.", "The gap in r²SCAN is typically 20 to 30% too narrow, by our tests."], "structure": {"cell": {"a": 12.05, "b": 8.554, "c": 7.77}, "sites": [["La", "8d", 0.1723, -0.0001, 0.0561], ["Hf", "4c", 0.0086, 0.25, 0.5728], ["Se", "4c", 0.0057, 0.25, 0.9414], ["Se", "4c", 0.1898, 0.25, 0.3593], ["Se", "4c", 0.2929, 0.25, 0.8399], ["Se", "8d", 0.0741, 0.5351, 0.6756]], "relaxed_in": "r²SCAN", "starting_structure": "a calculated one from the Materials Project"}, "values": {"conductivity_W_per_m_K": 1.3, "conductivity_by_axis_W_per_m_K": {"a": 1.0, "b": 1.7, "c": 1.4}, "isotopically_pure_conductivity_W_per_m_K": 1.4, "conductivity_in_100_nm_grains_W_per_m_K": 1.1, "conductivity_by_axis_within_one_100_nm_grain_W_per_m_K": {"a": 0.82, "b": 1.4, "c": 1.1}, "frequency_below_which_heat_is_carried_in_100_nm_grains_cm-1": {"50%": 43, "90%": 120}, "percent_of_heat_by_the_lowest_three_branches_in_100_nm_grains": 52, "lattice_thermal_diffusivity_mm2_per_s": 0.84, "isochoric_heat_capacity_MJ_per_m3_K": 1.6, "heat_carriers": {"median_free_path_nm": 16, "median_speed_km_per_s": 1.9, "median_lifetime_ps": 7.5, "percent_of_heat_capacity_that_carries_half_the_heat": 0.9}, "frequency_below_which_heat_is_carried_cm-1": {"50%": 37, "90%": 111}, "percent_of_heat_by_frequency_cm-1": {"0 to 20": 15, "20 to 40": 37, "40 to 60": 18, "60 to 80": 10, "80 to 100": 7, "100 to 120": 5, "120 to 140": 2, "140 to 160": 2, "over 160": 3}, "percent_of_heat_by_branch": {"1": 23, "2": 23, "3": 15, "4": 3, "5": 3, "6": 2, "7 to 96": 32}, "modes_that_carry_the_most_heat": [{"branch": 3, "at": "q = (1/5, 1/5, 0)", "equivalent_wavevectors": 4, "frequency_cm-1": 41, "speed_km_per_s": 3.9, "lifetime_ps": 9.9, "percent_of_heat": 2.8}, {"branch": 3, "at": "q = (0, 0, 1/7)", "equivalent_wavevectors": 2, "frequency_cm-1": 24, "speed_km_per_s": 3.8, "lifetime_ps": 20, "percent_of_heat": 2.6}, {"branch": 2, "at": "q = (1/5, 1/5, 1/7)", "equivalent_wavevectors": 8, "frequency_cm-1": 27, "speed_km_per_s": 2.3, "lifetime_ps": 14, "percent_of_heat": 2.3}, {"branch": 2, "at": "q = (1/5, 0, 0)", "equivalent_wavevectors": 2, "frequency_cm-1": 14, "speed_km_per_s": 2.5, "lifetime_ps": 47, "percent_of_heat": 2.2}, {"branch": 2, "at": "q = (0, 0, 1/7)", "equivalent_wavevectors": 2, "frequency_cm-1": 16, "speed_km_per_s": 2.6, "lifetime_ps": 35, "percent_of_heat": 2.2}, {"branch": 2, "at": "q = (1/5, 0, 1/7)", "equivalent_wavevectors": 4, "frequency_cm-1": 21, "speed_km_per_s": 2.5, "lifetime_ps": 22, "percent_of_heat": 2.1}, {"branch": 3, "at": "q = (0, 1/5, 0)", "equivalent_wavevectors": 2, "frequency_cm-1": 33, "speed_km_per_s": 3.7, "lifetime_ps": 12, "percent_of_heat": 2.1}, {"branch": 2, "at": "q = (0, 1/5, 0)", "equivalent_wavevectors": 2, "frequency_cm-1": 20, "speed_km_per_s": 2.6, "lifetime_ps": 23, "percent_of_heat": 2.0}], "heat_capacity_weighted_anharmonic_linewidth_percent_of_frequency": 1.8, "cubic_forces_at_classical_thermal_displacements_percent_of_harmonic": 16, "four_phonon_percent_of_heat_carrying_phonons_scattering": 9, "tunnelling_percent_of_conductivity": 19}, "ground_state": {"method": "r²SCAN", "program": "dft", "energy_above_hull_meV_per_atom": 0, "magnetic_order": "none"}, "notes_on_the_results": {"notes": ["The conductivity would be 8% higher without four-phonon scattering, and unchanged in the relaxation-time approximation.", "Our own correction for the longest sound waves, which phono3py's mesh samples poorly, gives 12% of the conductivity.", "The grains' walls are taken to scatter every phonon. The conductivity in grains includes 0.26 W/(m K) of tunnelling, which was calculated again with the walls' scattering added to the modes' widths. The values by axis within one grain include tunnelling.", "Tunnelling isn't calculated again for the mean values without four-phonon scattering and with one isotope of each element, but is held at 0.26 W/(m K).", "By the fitted force constants, the lowest optical mode at Γ is 40 cm⁻¹, with 62% of its kinetic energy on La and 38% on Se (16% on Se4 and 13% on Se2); and the lowest mode of the waves that double the cell, at q = (1/2, 0, 0), is 24 cm⁻¹, moving the atoms mostly along c, with 43% of its kinetic energy on Se (18% on Se4), 40% on La and 17% on Hf. Under 40 cm⁻¹ the fit can be off by tens of cm⁻¹, and can hide a weak instability. A mode can be low because its atoms are heavy, so these shares needn't show which atom is held most loosely.", "A separate calculation of its harmonic spectrum, by frozen waves, found no imaginary mode at its own wavevectors."]}, "run_times": {"this_property": ["Drawing of randomly displaced supercells: 2 s on 4 vCPUs (AMD EPYC).", "r²SCAN single point, 50 runs: from 30 s (96 atoms, 4 k-points) to 6.4 min (160 atoms, 2×2×2 k-mesh) on 16 vCPUs, summing to 87 min.", "r²SCAN DFPT permittivity and Born charges with their ground state (32 atoms, 36 k-points, further k-points of its own for the field's response): 2.8 min on 16 vCPUs (AMD EPYC).", "phono3py and FourPhonon, phonon Boltzmann transport with three-phonon scattering and randomly sampled four-phonon processes, after a fit of force constants to given forces (32 atoms, 175 three-phonon q-points): 6.6 min on 16 vCPUs (AMD EPYC).", "Together these used 26 vCPU-hours."]}}